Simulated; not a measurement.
{"material": "amorphous SiO₂/largely crystalline HfO₂ with an oxide layer of 75% Zr and 25% Pr", "family": "dipole layers between amorphous silica and largely crystalline hafnia", "design": {"dopant": "Pr", "codopant": "Zr", "share": 75}, "added_cations_1e14_per_cm2": {"Pr": 1.81, "Zr": 5.44}, "method": "Learned potentials made this structure. NEP89 quenched the two films, and PET-MAD relaxed them, and then, with every mass set to 25 u, melted the middle of the stack at 5000 K, held it at 3200 K for 4.5 ps, cooled it to 1400 K in 9 ps and then to 100 K, and relaxed it. r²SCAN in our DFT code at 500 eV (PAW, Γ point, dipole correction) then relaxed it for up to 12 steps, towards 0.12 eV/Å. Atoms tagged 0 stayed where the potentials put them, and those tagged 2 moved as one body. The undoped stacks' and crystalline oxides' values were calculated beforehand in our DFT code, with the same PAW files. A threshold shift is the vacuum step of a blank, which is the same stack with a layer of HfO₂, less this stack's. The learned potential is poor for open 4f shells, so it melted La in place of Pr, and only the DFT relaxation tells the two apart. There Pr is trivalent, with its 4f electrons held in the core, so their levels are left out of the gap.", "check_against_measurements": "This method missed its check: for six elements, differences between mean shifts were 0.32 V off, where 0.25 was allowed and predicting no change gives 0.44. That supports a large change's direction, and not its size. The other quantities are unchecked. No measured shift was compared for Pr. No measured shift was compared for Zr.", "limits": "There is no silicon channel, gate metal or fixed charge, and the layer was put at the interface by hand. The potentials have no explicit long-range electrostatics. PET-MAD's energies favour large dipoles more than r²SCAN's do, so it probably exaggerates differences between layers. The slab's free faces can set its gap. The melt's height is fixed by an assumed volume for each oxide, which the added thickness mostly repeats.", "note": "This is one small glass. Its step scatters from glass to glass by 0.6 to 1.2 V, depending on the layer, so only the mean of many is a prediction. A state's shares are as our DFT code divides it among the atoms, and another division would give other shares.", "caution": "Some of these results are doubtful; see the notes after them.", "zero_of_the_shifts": "The blank only adds HfO₂ to HfO₂, which should shift nothing, yet its vacuum step lies 0.26 ± 0.05 V from that of the stack with no layer, for an unknown cause. So the zero of these shifts is unsure by about that much, and those from the blank were mostly more negative than the measured ones.", "threshold_shift_of_all_cells_V": {"mean": -0.261, "standard_error": 0.068, "cells": 128, "mean_from_the_stack_with_no_layer": 0.004}, "r2SCAN": {"vacuum_step_hafnia_less_silica_eV": -2.051, "slab_gap_eV": 3.714, "highest_filled_state_shares": {"O": 0.95, "Si": 0.04, "Hf": 0.0, "Zr": 0.0, "Pr": 0.01}, "lowest_empty_state_shares": {"O": 0.4, "Si": 0.0, "Hf": 0.39, "Zr": 0.21, "Pr": 0.0}, "threshold_shift_V": 0.21, "largest_force_left_eV_per_angstrom": 0.093, "dopants": {"Pr": {"effective_coordination_number": 4.37, "oxygen_bond_angstrom": 2.362, "share_of_its_oxygens_on_Si": 0.36, "share_of_its_oxygens_on_Hf": 0.55}, "Zr": {"effective_coordination_number": 5.29, "oxygen_bond_angstrom": 2.082, "share_of_its_oxygens_on_Si": 0.29, "share_of_its_oxygens_on_Hf": 0.62}}, "Si_O_Si_bridges": 41, "oxygens_on_one_Si": 14, "O_O_bonds": 0}, "structure_from_the_learned_potentials": {"cell_angstrom": [10.5, 10.5, 30.0], "elements": "O Si O Si O O Si Si O Si O Si O O O O Si O O O O Si Si O O O Si O O O O O Si O O O O Si O O O O Si O O Si Si Si O O O Si O O Si O O O O O O Si Si O O O O O Si Si Si Si O Hf O O Hf O O O Hf Hf O O O Hf O Hf O Hf O O Hf O O O O Hf O O O O O Hf Hf O O Hf Hf O O Hf Hf O Hf O O Hf O O O O O O O O Hf O Hf O Hf O O O O O O Hf O O O Hf Hf Hf O O O O O Zr O O O Pr Zr O O Pr O Zr O Zr O Zr O O Zr", "tags": "00111000011111000101011110011001010101110110101111110011011000000000001111222222211212111121222212111111212122222222212111122221112212121111211111111111111111111111111", "positions_angstrom": [[10.264, 2.8, 5.757], [2.263, 7.018, 7.301], [5.607, 3.983, 13.902], [9.848, 7.086, 14.308], [3.805, 7.729, 11.344], [3.798, 2.827, 8.546], [10.419, 5.594, 7.797], [8.931, 3.667, 6.266], [3.517, 6.931, 6.298], [7.518, 5.595, 11.374], [5.577, 1.751, 10.06], [4.114, 2.392, 10.129], [1.191, 4.176, 13.182], [5.085, 9.868, 11.016], [2.628, 7.058, 8.882], [5.298, 7.05, 8.122], [6.586, 6.3, 8.714], [1.274, 1.654, 12.769], [7.691, 7.498, 8.779], [8.829, 6.4, 10.848], [1.378, 5.684, 7.118], [2.015, 0.674, 11.722], [4.245, 9.106, 12.111], [9.252, 2.438, 10.231], [0.57, 0.094, 11.202], [4.754, 1.205, 6.605], [3.985, 2.627, 6.942], [7.524, 0.146, 10.75], [2.928, 10.04, 12.441], [5.816, 10.239, 8.575], [1.142, 0.468, 6.387], [6.998, 6.304, 12.761], [9.658, 3.0, 8.827], [5.122, 8.79, 13.469], [2.437, 2.69, 6.393], [3.364, 2.736, 13.883], [10.167, 6.987, 8.573], [1.558, 5.712, 12.86], [5.631, 1.484, 13.306], [7.511, 3.818, 16.057], [7.506, 3.908, 5.479], [1.333, 8.2, 10.776], [6.094, 0.219, 10.096], [3.308, 9.922, 7.697], [4.32, 3.298, 11.518], [5.055, 7.336, 6.535], [0.463, 9.378, 10.152], [9.039, 7.438, 9.629], [6.402, 5.685, 10.204], [8.774, 2.781, 14.074], [9.437, 8.902, 10.131], [4.786, 2.84, 13.066], [1.452, 8.335, 6.793], [1.031, 9.946, 8.794], [2.534, 7.17, 10.506], [2.854, 1.418, 10.559], [5.306, 8.948, 6.311], [2.108, 5.826, 11.334], [7.853, 4.13, 11.956], [5.923, 6.235, 5.669], [10.247, 4.506, 8.979], [1.723, 9.815, 7.372], [6.281, 4.722, 6.241], [6.855, 5.044, 7.73], [4.933, 3.802, 6.313], [8.547, 2.899, 7.648], [9.44, 5.187, 6.576], [0.447, 2.175, 8.242], [0.943, 2.064, 6.672], [4.836, 10.209, 7.27], [2.616, 6.115, 15.637], [1.771, 2.793, 13.78], [9.122, 5.687, 14.869], [4.358, 1.667, 18.259], [0.523, 6.579, 24.457], [0.518, 9.021, 24.519], [9.272, 2.633, 24.096], [2.268, 6.628, 22.498], [4.018, 6.578, 24.456], [2.27, 1.381, 22.514], [2.268, 7.874, 24.088], [1.712, 3.681, 16.899], [7.484, 4.845, 20.929], [9.269, 9.353, 22.705], [10.156, 3.482, 16.953], [5.771, 2.633, 24.096], [3.993, 8.553, 20.952], [5.641, 3.599, 20.414], [5.964, 0.516, 18.559], [1.974, 8.583, 20.586], [5.766, 6.632, 22.498], [4.12, 10.309, 16.942], [0.522, 5.216, 22.98], [2.269, 4.099, 22.699], [7.52, 9.021, 24.521], [0.52, 3.778, 24.515], [7.4, 2.609, 19.92], [9.269, 7.877, 24.089], [6.984, 5.683, 17.775], [7.823, 10.332, 20.849], [9.011, 7.21, 17.14], [0.189, 7.552, 20.326], [2.26, 1.893, 17.967], [9.013, 8.721, 20.562], [4.02, 10.468, 22.997], [9.127, 0.177, 14.712], [9.272, 6.629, 22.502], [0.894, 5.804, 19.361], [7.521, 10.469, 22.999], [5.771, 4.104, 22.701], [7.521, 1.336, 24.473], [2.27, 2.631, 24.097], [0.52, 10.468, 22.997], [9.273, 4.099, 22.697], [7.523, 5.215, 22.978], [0.523, 1.334, 24.473], [4.018, 9.019, 24.517], [5.29, 7.182, 20.526], [4.021, 1.333, 24.472], [9.836, 1.945, 19.474], [6.184, 6.067, 15.33], [8.724, 9.364, 18.598], [7.316, 7.628, 20.09], [5.771, 9.357, 22.709], [7.523, 3.778, 24.511], [5.77, 1.385, 22.514], [5.769, 7.875, 24.088], [0.419, 4.757, 20.946], [5.574, 4.387, 16.573], [9.52, 5.056, 18.905], [4.019, 5.215, 22.98], [2.269, 9.354, 22.706], [3.522, 4.803, 16.146], [9.271, 1.38, 22.516], [8.022, 1.177, 16.949], [7.518, 6.581, 24.451], [0.195, 8.061, 15.296], [7.814, 0.85, 19.016], [0.44, 10.07, 20.736], [7.052, 8.826, 16.136], [4.019, 3.776, 24.513], [9.46, 1.918, 15.747], [9.12, 3.741, 20.433], [3.529, 8.614, 17.762], [3.202, 7.496, 16.198], [4.376, 2.125, 20.21], [0.222, 6.62, 13.037], [0.047, 0.247, 17.035], [1.125, 2.449, 15.218], [0.815, 0.748, 18.792], [5.181, 7.741, 18.482], [2.619, 6.19, 14.006], [8.558, 8.074, 14.072], [8.814, 1.374, 12.043], [6.579, 7.632, 14.283], [4.989, 2.411, 16.41], [1.996, 4.389, 18.669], [5.919, 0.563, 15.483], [4.5, 5.352, 20.753], [8.851, 5.164, 16.944], [2.407, 7.238, 19.087], [7.226, 7.692, 17.963], [5.22, 3.746, 18.452], [9.312, 9.271, 16.111], [1.191, 5.608, 16.268], [2.358, 9.824, 19.018], [7.565, 4.443, 13.973]]}, "structure_after_r2SCAN": {"cell_angstrom": [10.5, 10.5, 30.0], "elements": "O Si O Si O O Si Si O Si O Si O O O O Si O O O O Si Si O O O Si O O O O O Si O O O O Si O O O O Si O O Si Si Si O O O Si O O Si O O O O O O Si Si O O O O O Si Si Si Si O Hf O O Hf O O O Hf Hf O O O Hf O Hf O Hf O O Hf O O O O Hf O O O O O Hf Hf O O Hf Hf O O Hf Hf O Hf O O Hf O O O O O O O O Hf O Hf O Hf O O O O O O Hf O O O Hf Hf Hf O O O O O Zr O O O Pr Zr O O Pr O Zr O Zr O Zr O O Zr", "tags": "00111000011111000101011110011001010101110110101111110011011000000000001111222222211212111121222212111111212122222222212111122221112212121111211111111111111111111111111", "positions_angstrom": [[10.264, 2.8, 5.757], [2.263, 7.018, 7.301], [5.36, 4.201, 13.835], [9.63, 7.35, 14.245], [3.658, 7.768, 11.399], [3.798, 2.827, 8.546], [10.419, 5.594, 7.797], [8.931, 3.667, 6.266], [3.517, 6.931, 6.298], [7.471, 5.688, 11.341], [5.49, 1.765, 10.116], [4.04, 2.443, 10.132], [0.904, 4.369, 13.128], [4.836, 9.911, 10.904], [2.628, 7.058, 8.882], [5.298, 7.05, 8.122], [6.586, 6.3, 8.714], [1.076, 1.799, 12.731], [7.691, 7.498, 8.779], [8.818, 6.423, 10.828], [1.378, 5.684, 7.118], [1.847, 0.803, 11.706], [4.034, 9.212, 12.068], [9.206, 2.454, 10.218], [0.424, 0.189, 11.17], [4.754, 1.205, 6.605], [3.985, 2.627, 6.942], [7.344, 0.108, 10.926], [2.728, 10.147, 12.428], [5.816, 10.239, 8.575], [1.142, 0.468, 6.387], [6.924, 6.465, 12.681], [9.658, 3.0, 8.827], [4.928, 9.011, 13.426], [2.437, 2.69, 6.393], [3.108, 3.004, 13.795], [10.167, 6.987, 8.573], [1.317, 5.889, 12.776], [5.336, 1.66, 13.315], [7.193, 4.128, 15.999], [7.506, 3.908, 5.479], [1.257, 8.282, 10.76], [5.986, 0.225, 10.121], [3.308, 9.922, 7.697], [4.206, 3.44, 11.445], [5.055, 7.336, 6.535], [0.382, 9.452, 10.138], [9.039, 7.461, 9.61], [6.343, 5.728, 10.196], [8.472, 2.963, 14.03], [9.369, 8.957, 10.072], [4.553, 3.036, 13.02], [1.452, 8.335, 6.793], [1.031, 9.946, 8.794], [2.432, 7.222, 10.486], [2.737, 1.53, 10.578], [5.306, 8.948, 6.311], [1.893, 5.896, 11.263], [7.727, 4.228, 11.948], [5.923, 6.235, 5.669], [10.247, 4.506, 8.979], [1.723, 9.815, 7.372], [6.281, 4.722, 6.241], [6.855, 5.044, 7.73], [4.933, 3.802, 6.313], [8.547, 2.899, 7.648], [9.44, 5.187, 6.576], [0.447, 2.175, 8.242], [0.943, 2.064, 6.672], [4.836, 10.209, 7.27], [2.335, 6.442, 15.468], [1.518, 2.995, 13.712], [8.819, 5.992, 14.796], [3.977, 2.045, 18.116], [0.062, 7.15, 24.288], [0.057, 9.592, 24.35], [8.812, 3.204, 23.927], [1.808, 7.199, 22.33], [3.558, 7.149, 24.287], [1.809, 1.952, 22.346], [1.808, 8.445, 23.919], [1.36, 4.08, 16.774], [7.027, 5.27, 20.778], [8.809, 9.924, 22.536], [9.825, 3.848, 16.808], [5.311, 3.204, 23.927], [3.556, 8.973, 20.801], [5.193, 4.003, 20.28], [5.599, 0.89, 18.364], [1.54, 9.039, 20.451], [5.306, 7.203, 22.329], [3.695, 10.682, 16.817], [0.061, 5.786, 22.811], [1.809, 4.67, 22.53], [7.06, 9.592, 24.352], [0.06, 4.348, 24.346], [6.956, 3.036, 19.729], [8.809, 8.448, 23.92], [6.586, 6.077, 17.648], [7.38, 10.796, 20.693], [8.684, 7.548, 17.083], [-0.255, 8.026, 20.192], [1.906, 2.337, 17.869], [8.544, 9.138, 20.445], [3.559, 11.038, 22.828], [9.071, 0.458, 14.593], [8.812, 7.2, 22.333], [0.417, 6.255, 19.219], [7.061, 11.04, 22.83], [5.311, 4.674, 22.532], [7.061, 1.906, 24.304], [1.81, 3.201, 23.928], [0.059, 11.038, 22.828], [8.813, 4.67, 22.528], [7.063, 5.786, 22.809], [0.063, 1.904, 24.304], [3.558, 9.59, 24.348], [4.838, 7.615, 20.323], [3.561, 1.904, 24.303], [9.399, 2.378, 19.331], [5.906, 6.339, 15.173], [8.279, 9.722, 18.487], [6.874, 8.042, 19.975], [5.311, 9.928, 22.54], [7.063, 4.349, 24.342], [5.31, 1.956, 22.346], [5.309, 8.446, 23.919], [-0.028, 5.229, 20.81], [5.236, 4.711, 16.44], [9.088, 5.401, 18.787], [3.559, 5.786, 22.811], [1.808, 9.924, 22.537], [3.212, 5.154, 16.056], [8.81, 1.95, 22.347], [7.687, 1.416, 16.759], [7.058, 7.151, 24.282], [-0.062, 8.336, 15.263], [7.428, 1.254, 18.853], [0.034, 10.563, 20.608], [6.78, 9.13, 15.965], [3.559, 4.347, 24.344], [9.205, 2.2, 15.683], [8.661, 4.141, 20.325], [3.088, 8.987, 17.608], [2.853, 7.844, 16.045], [3.972, 2.485, 20.077], [0.02, 6.846, 13.002], [-0.288, 0.561, 17.031], [0.869, 2.703, 15.162], [0.462, 1.209, 18.731], [4.782, 8.191, 18.305], [2.431, 6.417, 13.846], [8.378, 8.374, 13.958], [8.698, 1.473, 12.074], [6.407, 7.864, 14.134], [4.69, 2.746, 16.309], [1.536, 4.87, 18.522], [5.575, 0.786, 15.472], [4.045, 5.808, 20.606], [8.462, 5.507, 16.846], [1.952, 7.689, 18.939], [6.859, 8.081, 17.828], [4.778, 4.148, 18.335], [9.05, 9.574, 16.0], [0.875, 5.936, 15.997], [1.98, 10.266, 18.904], [7.306, 4.647, 13.914]]}, "notes_on_the_results": {"known_limit": "Where our DFT code holds a lanthanide's 4f shell in the core, it uses pslibrary's PAW files with an added f projector. That projector was set by agreement with VASP, so a repeat in VASP isn't wholly independent. "}, "run_times": ["melt and quench of 2 cells with the learned potential PET-MAD, 64 runs (167 atoms): 2,138 to 7,939 s each on 4 vCPUs (AMD EPYC, Intel Xeon).", "r²SCAN relaxation in our DFT code, 128 runs (167 atoms): 136 to 1,283 s each on 16 vCPUs (AMD EPYC, Intel Xeon).", "HSE06 single point in our DFT code, 4 runs (167 atoms): 531 to 1,352 s each on 16 vCPUs (AMD EPYC, Intel Xeon)."]}